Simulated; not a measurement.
{"formula": "Na3In3SnS8", "space_group": "R-3m", "property": "band gap under pressure", "method": {"name": "r²SCAN, from cells of slightly less and more volume with the shape and atoms relaxed, at 0 K", "program": "dft", "known_error": "In our tests of r²SCAN on nine mostly stiff crystals without moments, the gap's dE/d ln V was on average 1.0 eV from the measured one and its dE/dP 7 meV per GPa, though a soft crystal's error per GPa can be many times that."}, "notes": ["The slopes leave out spin–orbit coupling, which can change them.", "The remaining notes are on the crystal's structure and ground state.", "The gap in r²SCAN is typically 20 to 30% too narrow, by our tests."], "caution": "Some of these results are doubtful; see the notes after them.", "structure": {"cell": {"a": 7.568, "c": 20.202}, "sites": [["Na", "9d", 0.5, 0, 0.5], ["In", "9e", 0.5, 0, 0], ["Sn", "3a", 0, 0, 0], ["S", "6c", 0, 0, 0.261], ["S", "18h", 0.1627, 0.8373, 0.0719]], "relaxed_in": "r²SCAN", "starting_structure": "a calculated one from the Alexandria database"}, "values": {"gap_slope_with_pressure_meV_per_GPa": -21.6, "gap_slope_with_log_volume_eV": 0.93, "least_direct_gap_slope_with_log_volume_eV": 0.71, "hydrostatic_bulk_modulus_GPa": 42.9}, "ground_state": {"method": "r²SCAN", "program": "dft", "energy_above_hull_meV_per_atom": 0, "band_gap_eV": 1.93, "band_gap_with_spin_orbit_eV": 1.93, "magnetic_order": "none"}, "notes_on_the_results": {"notes": ["With 2% less and more volume (steps of 0.02 in ln V), and the shape and atoms relaxed, the pressure changes by +0.90 and −0.82 GPa, which is a bulk modulus of 42.9 GPa. Each 1% of volume changes a by 0.22% and c by 0.56%.", "The r²SCAN gap changes by −19 meV when squeezed and by +18 meV when stretched, so dE/d ln V is 0.93 eV and dE/dP is −21.6 meV per GPa.", "The least direct gap changes by −15 meV when squeezed and by +14 meV when stretched, so its dE/d ln V is 0.71 eV and its dE/dP is −16.6 meV per GPa.", "A slope of under 1 eV in the volume is within the method's error, so even its sign is unsure."]}, "run_times": {"this_property": ["r²SCAN relaxation in a fixed cell, 5 runs (15 atoms, 5×5×5 k-mesh): from 7 s (1 step) to 14 s (3 steps) on 16 vCPUs (Intel Xeon), summing to 53 s.", "r²SCAN single point with band energies, 3 runs (15 atoms, 3×3×3 k-mesh, bands at 15 k-points): 8 to 9 s each on 4 vCPUs (Intel Xeon), summing to 25 s.", "Together these used 16 vCPU-minutes."]}}